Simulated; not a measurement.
{"formula": "La3Pt4Si2", "space_group": "C2/m", "property": "relaxed structure and formation energy", "method": {"name": "r²SCAN", "program": "our DFT code", "known_error": "On alloys and other crystals with few anions or none in our tests, it missed measured formation enthalpies by 0.05 eV per atom and volumes by 1.5% on average. Its competing phases and elements may have used any of our builds. Put on one zero, their energies agreed within 0.13 meV per atom in nine of ten, but about one magnetic run in fifty ended in another state."}, "notes": ["A learned potential took the relaxation's first steps, and DFT finished it. No distortion of lower symmetry was looked for, except any that an order of spins or orbitals brings, so the crystal may be unstable against one.", "The values with spin–orbit coupling rest on a further run, with no atom moved. All the others leave it out. In our tests on six compounds, our DFT code and VASP differed by 0.01 eV per atom on average in the coupling's effect on the formation energy.", "The hull is built from a list of measured and predicted phases of these elements, in the same method. Most of those were relaxed by a learned potential and then loosely by DFT, which in a few left the potential's cell as it was.", "In our tests the cohesive energies of 22 transition metals missed by 0.4 eV per atom on average, and a compound carries its elements' errors in proportion.", "The states at the Fermi level are averaged over about 0.1 eV.", "A label such as La1 counts that element's sites, in the structure's order.", "The formation energy is relative to double hcp La, fcc Pt and diamond Si.", "Our list of phases has no other structure of this formula, so none was compared."], "structure": {"cell": {"a": 11.327, "b": 4.247, "c": 8.634, "beta": 103.24}, "sites": [["La", "2a", 0, 0, 0], ["La", "4i", 0.3331, 0, 0.3292], ["Pt", "4i", 0.059, 0, 0.378], ["Pt", "4i", 0.2882, 0, 0.9248], ["Si", "4i", 0.3923, 0, 0.7144]], "relaxed_in": "r²SCAN", "before_relaxation": {"source": "a calculated one from the Alexandria database", "space_group": "C2/m", "cell": {"a": 11.325, "b": 4.253, "c": 8.682, "beta": 103.96}, "sites": [["La", "2a", 0, 0, 0], ["La", "4i", 0.3329, 0, 0.3291], ["Pt", "4i", 0.0592, 0, 0.3794], ["Pt", "4i", 0.288, 0, 0.9245], ["Si", "4i", 0.3923, 0, 0.7152]]}}, "values": {"formation_energy_eV_per_atom": -1.224, "energy_above_hull_meV_per_atom": 23, "cohesive_energy_eV_per_atom": 6.1, "band_gap_eV": 0.0, "states_at_fermi_level_per_eV_per_atom": 0.53, "unenhanced_sommerfeld_coefficient_mJ_per_K2_per_mol_of_atoms": 1.24, "density_g_per_cm3": 10.29, "volume_Å3_per_atom": 22.46, "magnetic_order": "none", "formation_energy_with_spin_orbit_eV_per_atom": -1.204, "band_gap_with_spin_orbit_eV": 0.0, "states_at_fermi_level_with_spin_orbit_per_eV_per_atom": 0.51, "dimensions_of_bonding": 3, "is_polar": false, "nearest_neighbours_Å": {"Pt–Si": 2.38, "La–Pt": 3.13}, "neighbours": {"La1": "8 Pt (4 at 3.16, 2 at 3.18 and 2 at 3.47 Å) and 4 Si at 3.27 Å", "La2": "8 Pt at 3.13 to 3.41 Å and 4 Si (1 at 3.22, 1 at 3.24 and 2 at 3.28 Å)", "Pt1": "2 Si at 2.38 Å (127° apart), 1 Pt at 2.74 Å and 6 La at 3.18 to 3.31 Å", "Pt2": "1 Si at 2.38 Å, 2 Pt at 2.73 Å and 6 La at 3.13 to 3.47 Å", "Si": "3 Pt at 2.38 Å and 6 La at 3.22 to 3.28 Å"}, "lowest_mixture_of_other_formulas": [{"formula": "LaPt2Si", "space_group": "Cmcm", "share_of_atoms": 0.444, "formation_energy_eV_per_atom": -1.232, "structure_is_from": "OQMD"}, {"formula": "LaPtSi", "space_group": "I4_1md", "share_of_atoms": 0.333, "formation_energy_eV_per_atom": -1.249, "structure_is_from": "the Materials Project"}, {"formula": "LaPt", "space_group": "Cmcm", "share_of_atoms": 0.222, "formation_energy_eV_per_atom": -1.273, "structure_is_from": "the Materials Project"}], "energy_above_that_mixture_meV_per_atom": 23}, "notes_on_the_results": {"notes": ["The relaxed crystal is itself among the listed phases, one from Alexandria.", "No lower state came from starting with parallel spins."]}, "run_times": {"relaxation_and_ground_state": ["The learned potential PET-MAD, first guess at the structure, which DFT may not use (9 atoms): 18 s on 4 vCPUs (AMD EPYC).", "Our DFT code, r²SCAN single point, 2 runs (9 atoms): 15 s (192 k-points, light settings) and 18 s (48 k-points, spin-polarised) on 4 vCPUs (AMD EPYC).", "Our DFT code, r²SCAN single point, 3 runs (9 atoms): from 10 s (192 k-points, spin-polarised, light settings) to 14 s (480 k-points) on 16 vCPUs (AMD EPYC), summing to 35 s.", "Our DFT code, r²SCAN relaxation (9 atoms, 200 k-points, 6 steps): 19 s on 16 vCPUs (AMD EPYC).", "Our DFT code, r²SCAN single point with band energies (9 atoms, 240 k-points, bands at 347 k-points): 25 s on 16 vCPUs (AMD EPYC).", "Our DFT code, r²SCAN single point with density of states (9 atoms, 108 k-points, 864-point k-mesh for the density of states): 10 s on 16 vCPUs (AMD EPYC).", "Our DFT code, r²SCAN+SOC single point with density of states (9 atoms, 108 k-points, 864-point k-mesh for the density of states): 45 s on 16 vCPUs (AMD EPYC).", "Together these used 39 vCPU-minutes."]}}